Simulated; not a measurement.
{"formula": "TlMoO2(PO4)", "space_group": "Fddd", "property": "lattice thermal conductivity", "of": {"temperature_K": 300}, "method": {"name": "the phonons' Boltzmann equation with three-phonon, four-phonon and isotope scattering, and wave-like tunnelling between branches, on forces from r²SCAN", "program": "The DFT code, phono3py 4.13 and FourPhonon 1.3, with our own scripts for the force constants", "known_error": "In our tests near 300 K, some in PBEsol, crystals that were too anharmonic for this method or had imaginary modes came out at 0.3 to 4 times the measured value."}, "notes": ["Wavevectors q are in the reciprocal axes of the conventional cell.", "The vibrations are calculated without spin–orbit coupling, which can shift them with such heavy atoms.", "The remaining notes are on the crystal's structure and ground state.", "The gap in r²SCAN is typically 20 to 30% too narrow, by our tests."], "caution": "Some of these results are doubtful; see the notes after them.", "structure": {"origin_choice": 2, "cell": {"a": 10.875, "b": 12.561, "c": 15.825}, "sites": [["Tl", "16e", 0.3295, 0.125, 0.125], ["Mo", "16f", 0.125, 0.4064, 0.125], ["P", "16g", 0.125, 0.125, 0.494], ["O", "32h", 0.0335, 0.0668, 0.4338], ["O", "32h", 0.0588, 0.0415, 0.7035], ["O", "32h", 0.0693, 0.3207, 0.1987]], "relaxed_in": "r²SCAN", "starting_structure": "a measured one from the Crystallography Open Database"}, "values": {"conductivity_W_per_m_K": null}, "ground_state": {"method": "r²SCAN", "program": "dft", "energy_above_hull_meV_per_atom": 0, "magnetic_order": "none"}, "notes_on_the_results": {"notes": ["The conductivity isn't settled, since the calculation gives its phonons a mean width of 8.8% of their frequencies, which is too wide for the method, whose limit is 8%. That width may be the method's error, since the crystal has stiff bonds, with phonons up to 1161 cm⁻¹, and where such bonds swing, as in a molecular ion, this method can overstate four-phonon scattering. Without four-phonon scattering, whose calculated rates are unsure once they are so high, the mean width would be 4.4%. The fitted force constants give no imaginary phonon.", "The solution itself came to 0.59 W/(m K), as a mean over directions. That and the figures below may be far off, and count as no values. In our tests, crystals that were too anharmonic mostly came out at 0.4 to 0.9 times their measured conductivities, but CuI at 4 times. The force constants were fitted to the forces in 40 randomly displaced supercells, with Born charges found by perturbation theory with r²SCAN.", "By direction, the solution came to 0.69 W/(m K) along a, 0.45 along b and 0.64 along c.", "The heat capacity is 1.94 MJ/(m³ K). In displacements as large as classical thermal motion's, the cubic forces are 14% of the harmonic ones. The strongest bonds set that figure, which says little of a loosely held atom. Over all the modes, most of which carry little heat, the phonons' widths are on average 8.8% of their frequencies, and would be 4.4% without four-phonon scattering. Four-phonon collisions make 31% of the scattering of those that carry the heat.", "Half of the heat is carried by phonons below 155 cm⁻¹, and nine tenths below 451, in a spectrum that reaches 1161 and whose widest gap runs from 633 to 892. Half is carried by free paths of over 0.67 nm, in modes that hold 8.2% of the heat capacity. Half is carried by phonons that are faster than 1.2 km/s, and half by those that live longer than 0.57 ps. These medians follow whichever modes still carry the heat, so more scattering can raise them.", "By frequency, in steps of 100 cm⁻¹ from zero, the shares of the heat are 41, 16, 19, 12, 3, 4 and 2%, with 4% above 700. By branch, counted from the lowest at each wavevector, the first 6 carry 11, 10, 3, 1, 0 and 0%, and the other 102 together 74%.", "These are the 8 modes with the largest shares of the heat on this mesh of 180 wavevectors, each with its number of equivalent wavevectors, its frequency, speed and lifetime, and their joint share: branch 1 at q = (1/5, 0, 1/3), ×4, 16 cm⁻¹, 1.8 km/s, 6.4 ps, 2.4%; branch 2 at q = (1/5, 0, 0), ×2, 14 cm⁻¹, 1.9 km/s, 12 ps, 2.3%; branch 3 at q = (1/5, 0, 0), ×2, 18 cm⁻¹, 2.6 km/s, 5.3 ps, 1.9%; branch 1 at q = (0, 0, 1/3), ×2, 10 cm⁻¹, 1.7 km/s, 9.4 ps, 1.8%; branch 1 at q = (1/5, 0, 0), ×2, 12 cm⁻¹, 1.8 km/s, 9.2 ps, 1.7%; branch 2 at q = (1/5, 1/3, 0), ×4, 18 cm⁻¹, 1.5 km/s, 5.3 ps, 1.7%; branch 2 at q = (0, 1/3, 0), ×2, 17 cm⁻¹, 1.4 km/s, 6.8 ps, 1.1%; branch 1 at q = (0, 1/3, 0), ×2, 13 cm⁻¹, 1.1 km/s, 10 ps, 1.1%. The modes nearest Γ also stand for the longer waves that the mesh misses, so their shares, and those of the lowest frequencies, depend on the mesh. The four-phonon rates are sampled at random, so the lifetime and share of a mode that is scattered mostly that way can be far off.", "It would be 23% higher without four-phonon scattering, the same with one isotope of each element, and 2% higher by relaxation times. Tunnelling between modes gives 66% of it, or 0.39 W/(m K), which is left out of the shares of the heat above. Our own correction for the longest sound waves, which phono3py's mesh samples poorly, gives 2% of the conductivity. In grains of 100 nm, whose walls scatter every phonon, it is 0.59 W/(m K), or 100% as much. That includes 0.39 W/(m K) of tunnelling, which was calculated again with the walls' scattering added to the modes' widths. Of the heat in those grains, tunnelling aside, half is carried below 164 cm⁻¹ and nine tenths below 458, and the lowest three branches carry 22%. With tunnelling, the conductivity within such a grain is 0.68 W/(m K) along a, 0.44 along b and 0.64 along c. Tunnelling isn't calculated again for the mean values without four-phonon scattering and with one isotope of each element, but is held at 0.39 W/(m K).", "By the fitted force constants, the lowest optical mode at Γ is 24 cm⁻¹, with 96% of its kinetic energy on Tl; and the lowest mode of the waves that double the cell, at the zone-boundary point q = (0, 1, 0), is 20 cm⁻¹, with 86% of its kinetic energy on Tl. Under 40 cm⁻¹ the fit can be off by tens of cm⁻¹, and can hide a weak instability. A mode can be low because its atoms are heavy, so these shares needn't show which atom is held most loosely.", "At 300 K its phonons are strongly damped. Heat then also shifts their frequencies, which is left out, and can change the value by a third or more. The widths and the four-phonon share may be too high, and the conductivity too low, since the crystal has stiff bonds, with phonons up to 1161 cm⁻¹, and where such bonds swing, as in a molecular ion, this method can overstate four-phonon scattering.", "A separate calculation of its harmonic spectrum, by frozen waves, found no imaginary mode at its own wavevectors."]}, "run_times": {"this_property": ["Drawing of randomly displaced supercells: 4 s on 4 vCPUs (Intel Xeon).", "r²SCAN single point, 44 runs: from 11 s (144 atoms, 1 k-point) to 76 s (180 atoms, 4 k-points) on 16 vCPUs, summing to 18 min.", "r²SCAN DFPT permittivity and Born charges with their ground state (36 atoms, 3×3×3 k-mesh, further k-points of its own for the field's response): 15 s on 16 vCPUs (AMD EPYC).", "phono3py and FourPhonon, phonon Boltzmann transport with three-phonon scattering and randomly sampled four-phonon processes, after a fit of force constants to given forces (36 atoms, 180 three-phonon q-points): 12 min on 16 vCPUs (AMD EPYC).", "Together these used 8.2 vCPU-hours."]}}